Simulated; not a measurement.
{"what": "The least recoil energy that knocks O off a surface, as in sputtering and in the ion step of plasma atomic layer etching", "surface": "a rearranged form of amorphous HfO₂ with F", "kick": "It's given to the O atom, along the outward normal.", "series": "Other records change the material, its ending, the modifier, its coverage, the kicked atoms or the angle.", "method": "Born–Oppenheimer molecular dynamics in plane-wave PAW DFT, with r²SCAN in VASP, a cutoff of 400 eV and no dipole correction. It has Γ alone, Gaussian smearing of 0.08 eV, whose free energy it follows, and the PAW files F, H, Hf_pv and O.", "search": "The kicked atoms are given one common velocity, and the rest start still, at 0 K. Velocity Verlet moves them on VASP's forces, with no thermostat and a time step that keeps each move under about 0.1 Å. As bonds stretch, the electrons are solved again from spin-polarised starts, and a lower state is taken. A trial near the threshold then goes back to about where that state became the lower. The energy that it still gains is added to the outward motion of the kicked atoms and their ligands. A trial ends once the leading atom has turned back, or has come clear, with whatever it carries, by 2.5 Å more than the covalent radii's sum and at least 4 Å, or by 0.8 Å less once it's over the whole slab and pulled by under 0.2 eV/Å. One that does neither in 1.6 ps or 700 steps, or that nears the slab's next image, counts as not leaving. One that is clear counts as leaving if it has energy to spare. That is its kinetic energy along the normal, less the binding that remains and the numerical drift of the total energy, of which a hot molecule, or one with atoms that weren't kicked, is charged only its rise's share. The binding comes from the slab and the fragment calculated apart, each neutral and as it stands. Kicks are tried until one that takes it off and one that doesn't lie within 6%. That assumes that a stronger kick never does less, which can fail where the atom runs into others or can take them with it. Where that seemed likely, a weaker kick was tried too.", "limits": "This is one site and one direction, and counts only the first flight. What leaves is taken to be neutral, and the electrons stay in their lowest state that was found. Their total spin is free to change, which a real flight may be too quick for, and would then cost more. There are no vibrations, which would spread the threshold, and no spin–orbit coupling, which would lower it for a heavy open-shell atom. It isn't the ion energy at which sputtering begins, since an ion passes on only part of its energy, and that has to be turned outwards.", "check_against_measurements": "Three thresholds in r²SCAN were checked against electron-beam damage. A threshold's largest part is the energy to free an atom, which was checked by 24 elements' cohesive energies, without zero-point or spin–orbit terms. In r²SCAN those are a mean of 0.36 eV (6%) off, and the differences between elements 0.51 eV (25%), of which 94% have the right sign. The three thresholds meet the marks that were set beforehand, and those differences miss theirs, of 20%. Neither check has a surface of this sort, so it's unchecked.", "slab": "Hf₂₈F₈H₆O₅₅, over 119 Å². The slab was cut from a glass that the learned potential PET-MAD-S 1.6 quenched from the melt, and that r²SCAN+rVV10 relaxed to zero stress. Its lower part is held, and carries three split water molecules. That potential placed the water, and annealed the slab, and r²SCAN+rVV10 then chose among several forms. The top's F atoms took the places of the hydroxyls from four split water molecules. This is one patch of 1.2 nm² of one glass, whose sites differ from each other and from other patches'. All that, and any count in its name, describes the surface as it was first made. A further search with nothing added, on learned potentials and then in DFT, found a rearranged form, which is the start here. Its energy against the first, in eV a cell, is -0.29 in r²SCAN+rVV10, -0.28 in RPBE and -0.23 in rev-vdW-DF2. Back bonds broken: 5 Hf–F and 4 Hf–O. New ones: 3 Hf–O and 4 Hf–F. A real surface needn't have this form. Its lattice is r²SCAN+rVV10's, from our DFT code. Its free atoms were relaxed in r²SCAN in VASP, to a largest force of 0.04 eV/Å.", "threshold_in_r²SCAN": {"eV": 10.5, "between_eV": [10.27, 10.84], "found": "where the spare energy vanishes, by interpolation", "the_O_leaves_just_above_it_as": "O", "ratio_to_the_frozen_removal_energy": 1.09}, "the_kicked_atoms": {"about": "In r²SCAN, before the kick. Bonds are judged by distance, up to 1.25 times the covalent radii's sum, but none is counted between a compound's cations, and only one for an H on a non-metal. Bader's charges scatter by about 0.1 e between like atoms.", "kicked_mass_Da": 16.0, "depth_of_the_O_under_the_highest_atom_Å": 3.15, "bonds_to_the_rest_Å": {"O–Hf": [1.97, 2.13, 2.19]}, "Bader_charges_e": {"the_kicked_O": -1.28, "mean_of_the_atoms_that_hold_it": {"Hf": 2.63}}, "the_slab's_gap_on_these_k_points_eV": 4.32}, "frozen_removal_energy": {"about": "The energy to take the kicked atoms far away with every atom frozen, theirs and the slab's, as single points on the r²SCAN structure. The slab and the free atoms are each neutral, and each the lowest that a few starting spins led to. The other methods start from r²SCAN's electronic states, and only rVV10 has long-range dispersion. Nothing relaxes, so it's more than a desorption energy.", "eV": {"r²SCAN": 9.62, "r²SCAN+rVV10": 9.72, "PBEsol": 9.92, "RPBE": 8.87, "HSE06": 9.27}, "the_methods": "agree that it costs energy", "spread_eV": 1.04, "spread_%_of_r²SCAN's": 10.9, "moments_in_r²SCAN_μB": {"free O": 2, "the slab that is left": 0.0}}, "trials_in_r²SCAN": [{"kick_eV": 10.27, "outcome": "O comes clear, but would fall back", "after_fs": 142, "steps_calculated": 66, "highest_rise_Å": 4.12, "kinetic_energy_along_the_normal_eV": 0.03, "binding_that_remains_eV": 0.27, "spare_eV": -0.32, "gained_by_changes_of_spin_state_eV": 0.15, "drift_of_the_total_energy_%_of_the_kick": 0.8}, {"kick_eV": 10.84, "outcome": "O leaves", "after_fs": 86, "steps_calculated": 50, "highest_rise_Å": 4.21, "kinetic_energy_along_the_normal_eV": 0.68, "binding_that_remains_eV": 0.2, "spare_eV": 0.38, "gained_by_changes_of_spin_state_eV": 0.19, "drift_of_the_total_energy_%_of_the_kick": 0.9}, {"kick_eV": 13.77, "outcome": "O leaves", "after_fs": 50, "steps_calculated": 50, "highest_rise_Å": 4.19, "kinetic_energy_along_the_normal_eV": 3.8, "binding_that_remains_eV": 0.17, "spare_eV": 3.54, "gained_by_changes_of_spin_state_eV": 0.1, "drift_of_the_total_energy_%_of_the_kick": 0.7}], "least_energy_of_a_particle_that_could_give_the_kick": {"about": "By the kinematics of one elastic head-on collision, from the r²SCAN threshold. They hold only for one direct hit from behind the atom, as by an electron that has crossed a thin foil, and aren't thresholds for a plasma's ions.", "an_ion_eV": {"He": 16.5, "Ne": 10.7, "Ar": 12.9, "Kr": 19.6, "Xe": 27.2}, "an_electron_keV": 71.8}, "tests_of_the_method": {"The frozen removal energy in r²SCAN on a shifted 2×2 mesh": {"eV": 9.64, "difference_eV": 0.02, "difference_%": 0.2}}, "structure": {"about": "In Å, with atoms counted from 0.", "cell": [[11.045, 0.0, 0.0], [-0.301, 10.819, 0.0], [0.0, 0.0, 27.0]], "symbols": ["O", "O", "O", "Hf", "Hf", "O", "O", "O", "Hf", "O", "Hf", "Hf", "O", "O", "O", "O", "O", "Hf", "O", "Hf", "Hf", "O", "O", "O", "O", "O", "O", "Hf", "O", "O", "Hf", "O", "Hf", "Hf", "O", "Hf", "O", "O", "O", "Hf", "O", "H", "H", "O", "H", "H", "O", "H", "H", "O", "Hf", "O", "O", "O", "O", "O", "Hf", "Hf", "O", "O", "Hf", "O", "O", "Hf", "O", "O", "O", "O", "Hf", "O", "Hf", "O", "Hf", "O", "O", "O", "O", "Hf", "Hf", "Hf", "Hf", "O", "O", "O", "Hf", "O", "O", "Hf", "O", "F", "F", "F", "F", "F", "F", "F", "F"], "positions": [[4.261, 1.958, 4.916], [9.528, 8.735, 4.066], [10.165, 4.413, 4.75], [1.026, 4.792, 4.981], [-0.088, 9.996, 4.558], [4.146, 7.474, 2.655], [6.901, 8.256, 4.61], [1.971, 3.436, 3.627], [3.057, 7.979, 4.209], [5.046, 4.194, 6.951], [2.333, 1.742, 4.914], [5.618, 2.347, 6.356], [9.872, 0.572, 5.287], [7.57, 2.533, 5.751], [1.544, 9.102, 3.87], [0.983, 5.385, 6.872], [2.018, 6.307, 4.3], [8.725, 8.243, 5.782], [9.403, 6.454, 6.39], [8.717, 4.309, 6.109], [5.617, 9.168, 6.042], [10.53, 9.066, 6.431], [4.279, 2.08, 8.061], [5.564, 0.263, 6.567], [1.72, 0.124, 5.932], [3.958, 7.954, 6.117], [6.887, 7.56, 6.973], [8.797, 1.012, 6.78], [7.66, 9.826, 6.836], [9.74, 2.813, 7.216], [-0.152, 6.857, 7.828], [7.726, 4.499, 7.956], [0.732, 10.249, 7.7], [0.517, 3.438, 7.92], [1.548, 3.061, 6.13], [6.206, 5.764, 7.69], [1.466, 8.172, 7.661], [6.846, 1.814, 8.203], [5.192, 9.052, 8.168], [3.387, 7.977, 8.179], [6.962, 5.309, 5.578], [6.879, 6.044, 4.958], [6.892, 8.544, 3.691], [1.034, 0.885, 3.479], [0.503, 1.544, 3.021], [2.618, 3.776, 3.006], [4.565, 9.685, 4.312], [4.377, 10.627, 4.22], [3.936, 6.808, 2.0], [4.203, 6.122, 8.364], [4.117, 3.97, 8.887], [9.34, 8.107, 8.722], [10.046, 0.166, 8.223], [10.321, 5.041, 8.634], [5.953, 4.482, 9.737], [2.828, 10.212, 8.556], [5.167, 0.314, 8.62], [7.329, 8.74, 8.744], [1.03, 1.487, 8.36], [3.914, 2.91, 10.747], [7.561, 3.059, 9.532], [0.014, 3.142, 10.22], [0.304, 6.939, 9.972], [4.168, 5.135, 13.059], [6.681, 6.936, 9.401], [0.474, 9.853, 9.813], [4.488, 0.225, 10.586], [6.652, 10.527, 9.459], [10.85, 1.036, 10.013], [8.386, 4.327, 10.929], [10.236, 5.162, 10.618], [8.921, 1.67, 10.139], [2.337, 10.256, 10.636], [2.143, 4.015, 9.125], [6.62, 1.96, 10.96], [7.881, 8.942, 10.768], [2.853, 8.084, 10.148], [9.881, 8.529, 10.697], [7.097, 5.898, 11.015], [7.922, 0.174, 11.118], [4.931, 1.677, 11.947], [1.68, 1.256, 11.065], [9.631, 10.535, 11.385], [0.765, 5.079, 11.804], [1.922, 3.43, 11.099], [8.991, 6.693, 11.238], [3.169, 5.389, 11.235], [1.869, 6.945, 11.468], [5.827, 5.974, 12.466], [2.175, 9.085, 12.245], [5.255, 3.341, 13.138], [3.746, 0.671, 13.103], [6.595, 0.204, 12.667], [0.066, 7.921, 12.258], [2.703, 3.533, 13.038], [2.841, 6.756, 13.292], [4.176, 5.231, 14.954]], "held_atoms": [0, 1, 2, 3, 4, 5, 6, 7, 8, 9, 10, 11, 12, 13, 14, 15, 16, 17, 18, 19, 20, 21, 22, 23, 24, 25, 26, 27, 28, 29, 30, 31, 32, 33, 34, 35, 36, 37, 38, 39, 40, 41, 42, 43, 44, 45, 46, 47, 48], "kicked_atoms": [83], "direction_of_the_kick": [0, 0, 1], "moves_of_over_0.2_Å_by_the_end_of_the_trial_at_10.84_eV": {"O 61": [-0.01, -0.02, 0.26], "O 83": [-0.5, 0.21, 4.21], "O 86": [-0.27, -0.05, 0.26], "F 94": [0.03, -0.22, 0.08], "F 95": [0.39, 0.29, -0.1]}}, "run_times": ["r²SCAN relaxation in VASP (97 atoms): 1,120 s on 16 vCPUs (Intel Xeon).", "single point in VASP (r²SCAN), 7 runs (96 to 97 atoms): 115 to 1,016 s each on 16 vCPUs (AMD EPYC, Intel Xeon).", "single points of a free atom or molecule in VASP, in several spin states (r²SCAN) (1 atoms): 37 s on 16 vCPUs (AMD EPYC).", "a leg of a r²SCAN trajectory in VASP, 11 runs (97 atoms): 2,023 to 6,537 s each on 16 vCPUs (AMD EPYC, Intel Xeon).", "single points in VASP (r²SCAN, r²SCAN+rVV10, PBEsol, RPBE), 2 runs (96 to 97 atoms): 378 to 449 s each on 16 vCPUs (Intel Xeon).", "single points of a free atom or molecule in VASP, in several spin states (r²SCAN, r²SCAN+rVV10, PBEsol, RPBE) (1 atoms): 45 s on 16 vCPUs (AMD EPYC).", "r²SCAN single point in VASP, with Bader's charges by critic2 (97 atoms): 179 s on 16 vCPUs (AMD EPYC).", "single points in VASP (r²SCAN, HSE06), 2 runs (96 to 97 atoms): 932 to 987 s each on 16 vCPUs (AMD EPYC, Intel Xeon).", "single points of a free atom or molecule in VASP, in several spin states (r²SCAN, HSE06) (1 atoms): 55 s on 16 vCPUs (AMD EPYC)."]}